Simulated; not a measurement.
{"formula": "AuZn12Ga6", "space_group": "R-3", "property": "Mössbauer parameters", "of": {"nucleus": "197Au"}, "method": {"name": "r²SCAN", "program": "dft", "known_error": "Those of linear gold(I) were 11 to 38% too small, and those of square-planar gold(III) up to 1.9 mm/s off, most of all where the measured one is near zero."}, "notes": ["Spin–orbit coupling is left out, which can move the gradients at and beside Au. In our tests it moved some heavy elements' by next to nothing, and Bi's in Bi₂Se₃ by over half.", "The line was fitted to shifts from −1.47 to +2.45 mm/s, so one outside that range may be further off."], "structure": {"cell": {"a": 10.439, "c": 10.274}, "sites": [["Au", "3a", 0, 0, 0], ["Zn", "18f", 0.0486, 0.2565, 0.9337], ["Zn", "18f", 0.0524, 0.2565, 0.4421], ["Ga", "18f", 0.0333, 0.1689, 0.6932]], "relaxed_in": "r²SCAN", "starting_structure": "a calculated one from the Alexandria database"}, "values": {"sites": {"Au": {"isomer_shift_mm_per_s": null, "quadrupole_splitting_mm_per_s": 2.91, "Vzz_1e21_V_per_m2": 27.5, "asymmetry": 0, "Vzz_axis": "along c"}}}, "ground_state": {"method": "r²SCAN", "program": "dft", "energy_above_hull_meV_per_atom": 85, "magnetic_order": "none"}, "notes_on_the_results": {"notes": ["The parameters are for atoms at rest. Velocities are for the γ ray of 77.3 keV. The splitting has the sign of eQVzz, for the ground level's tabulated quadrupole moment Q of +547 mb (Stone, IAEA, INDC(NDS)-0833, 2021).", "At Au the isomer shift comes out as +4.29 mm/s.", "By Löwdin's projections in the DFT code, Au's d orbitals hold 9.76 electrons, and dxy + dx²−y² − (dxz + dyz)/2 − dz² is −0.06, with z along the axis of Vzz. These counts move charge from anions to cations, so they compare only between sites with like neighbours, and to about 0.03 electron. A positive imbalance makes Vzz more positive, but uneven p orbitals, which aren't counted, often outweigh it.", "The isomer shift is against a source in Pt, from the density at the nucleus by a straight line that is fitted to the measured shifts of 12 sites. It misses those by nearly a fifth of their range, so the shift isn't given as a value."]}, "run_times": {"this_property": ["r²SCAN single point with electric field gradients (19 atoms, 540 k-points): 56 s on 4 vCPUs (Intel Xeon).", "r²SCAN single point with electric field gradients on a coarser k-mesh as a check (19 atoms, 275 k-points): 70 s on 4 vCPUs (Intel Xeon).", "r²SCAN single point (19 atoms, 275 k-points): 13 s on 16 vCPUs (AMD EPYC).", "Together these used 12 vCPU-minutes."]}}